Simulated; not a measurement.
{"formula": "PbTcO3", "space_group": "Fd-3m", "property": "Bader charges", "method": {"name": "r²SCAN, with Bader's analysis of the density", "program": "our DFT code", "known_error": "In our tests on over 100 crystals, our DFT code's and VASP's mean charges of an element differed by 0.01 e in the median, and by about 0.3 e at most, in perchlorates, where our DFT code's match a calculation with all the electrons."}, "notes": ["A Bader charge is not an oxidation state: in a salt it's usually smaller, and in an alloy it also counts how the atoms share the space.", "Our own script averages the atoms' charges, and gives any maximum of the density on a bond between two like atoms of a non-metal or metalloid to those atoms.", "Electrons between the atoms, as in an electride, count as an atom's unless the density has a maximum there.", "The values leave out spin–orbit coupling.", "The remaining notes are on the crystal's structure and ground state.", "A real form can lie above another if it is made at high pressure or temperature. DFT can also misrank two forms, as r²SCAN puts rutile above anatase, and hcp Co above bcc.", "Without a U, r²SCAN can turn an insulating oxide or halide with moments into a metal.", "r²SCAN can give a metal moments that are too large, or that the real one lacks, and can choose the wrong order."], "structure": {"origin_choice": 2, "cell": {"a": 10.37}, "sites": [["Pb", "16c", 0, 0, 0], ["Tc", "16d", 0.5, 0.5, 0.5], ["O", "48f", 0.4291, 0.125, 0.125]], "relaxed_in": "r²SCAN", "starting_structure": "a calculated one from the Materials Project"}, "values": {"mean_charges_e": {"Pb": 1.1, "Tc": 2.27, "O": -1.12}, "mean_basin_volumes_Å3": {"Pb": 23.8, "Tc": 10.1, "O": 11.9}}, "ground_state": {"method": "r²SCAN", "program": "our DFT code", "energy_above_hull_meV_per_atom": 35, "magnetic_order": "ferromagnetic"}, "notes_on_the_results": {"notes": ["The remaining notes are on the crystal's structure and ground state.", "Another structure of this formula, one from our own calculations in space group Imma, lies 23 meV per atom below the crystal."]}, "run_times": {"this_property": ["Our DFT code, r²SCAN single point with Bader charges (20 atoms, 432 k-points, spin-polarised): 21 s on 16 vCPUs (AMD EPYC)."]}}